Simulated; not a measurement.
{"formula": "Er3Al5O12", "space_group": "Ia-3d", "property": "sound speeds, the Debye temperature, and rough estimates of the thermal conductivity", "method": {"name": "Christoffel's equation for sound, starting from the crystal as relaxed in vdW-DF3-opt2", "program": "VASP 6.6.1", "run_in": "vdW-DF3-opt2", "by_quantity": ["Debye temperature, longitudinal speed of sound, transverse speed of sound: vdW-DF3-opt2, from the elastic constants"], "in_general": "The elastic constants, from strained cells in the ground state's own method, give the speeds and the Debye temperature. Cahill's model gives the conductivity of a glass, and Slack's formula a rough one for the crystal, with no scattering calculated and the anharmonicity guessed from Poisson's ratio. In our test on 51 measured crystals, with r²SCAN's elastic constants, Slack's was typically off by a factor of 2.6, either way. The ground state's own program gives the stresses. Our own scripts fit the elastic constants to them, and apply the published formulas.", "caveats": ["Our PAW files hold the 4f electrons of Er in the core, as those of a trivalent ion, so its 4f moments and levels are left out unless a method treats that shell by name."]}, "values": {"longitudinal_sound_speed_of_a_polycrystal_in_km/s": 7.19, "shear_sound_speed_of_a_polycrystal_in_km/s": 4.14, "Debye_mean_of_the_sound_speeds_in_km/s": 4.59, "highest_sound_speed_in_any_direction_in_km/s": 7.21, "lowest_sound_speed_in_any_direction_in_km/s": 4.1, "acoustic_impedance_of_a_polycrystal_in_MRayl": 46.2, "Debye_temperature_from_the_elastic_constants_in_K": 620, "least_lattice_thermal_conductivity_at_300_K_by_Cahill's_model_in_W/(m_K)": 1.38, "lattice_thermal_conductivity_at_300_K_by_Slack's_formula_in_W/(m_K)": 5.5}, "structure": {"cell": {"a": 11.969}, "sites": [["Er", "24c", 0.125, 0, 0.25], ["Al", "16a", 0, 0, 0], ["Al", "24d", 0.375, 0, 0.25], ["O", "96h", 0.0299, 0.0524, 0.6492]], "relaxed_in": "vdW-DF3-opt2", "starting_structure": "a measured one from the Crystallography Open Database"}, "notes_on_the_results": {"notes": ["Sound, from the elastic constants by VASP's vdW-DF3-opt2: in a polycrystal 7.19 km/s lengthwise and 4.14 in shear, from a bulk modulus of 185 GPa, a shear modulus of 110 GPa and a density of 6.42 g/cm³. Its acoustic impedance is 46.2 MRayl.", "The three waves' speeds in km/s are 7.16, 4.16 and 4.16 along a. Over all directions they range from 4.10 to 7.21.", "Debye temperature: 620 K, from a mean speed of 4.59 km/s, which is over the single crystal's directions and weights the slowest waves most.", "Cahill's model gives 1.38 W/(m K) at 300 K for the conductivity that its lattice would have as a glass, which is roughly the least that it could have.", "Slack's formula gives 5.5 W/(m K) at 300 K, for 80 atoms in the primitive cell and a Grüneisen parameter of 1.51, which is only guessed from Poisson's ratio, 0.25. No scattering of phonons was calculated."]}, "run_times": {"this_calculation": ["The learned potential PET-OMat, finite-difference Hessian to precondition DFT's relaxation, 2 runs (80 atoms): 25 to 27 s each on 4 vCPUs (AMD EPYC).", "VASP, vdW-DF3-opt2 relaxation in a fixed cell for the elastic constants, 2 runs (80 atoms, 3×3×3 k-mesh, 3 steps): 26 to 32 min each on 32 vCPUs.", "Together these used 31 vCPU-hours."]}}